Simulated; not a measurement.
{"formula": "C3H6LiO7P", "space_group": "P-1", "property": "relaxed structure and formation energy", "method": {"name": "r²SCAN+rVV10", "program": "dft", "known_error": "On molecular and organic crystals with hydrogen in our tests, none with a Hubbard U, it put 14 formation energies 0.1 eV per atom below their measured enthalpies, and made volumes 5% too small, on average. Its competing phases and elements may have used any of our builds. Put on one zero, their energies agreed within 0.13 meV per atom in nine of ten, but about one magnetic run in fifty ended in another state."}, "notes": ["The hull is built from a list of measured and predicted phases of these elements, in the same method. Most of those were relaxed by a learned potential and then loosely by DFT, which in a few left the potential's cell as it was.", "The formation energy leaves out zero-point energy, which matters with so much hydrogen.", "An organic compound can lie far above the hull and still keep, since its bonds change only over high barriers.", "The groups are judged by their atoms' distances, and leave out bonds to metals.", "A label such as H1 counts that element's sites, in the structure's order.", "The formation energy is relative to bcc Li, H₂ molecules, graphite, black P (measured enthalpies usually start from red P or else from white P, which lies higher) and O₂ molecules.", "Our list of phases has no other structure of this formula, so none was compared.", "The gap in r²SCAN+rVV10 is typically 20 to 30% too narrow, by our tests."], "values": {"formation_energy_eV_per_atom": -1.227, "energy_above_hull_meV_per_atom": 126, "cohesive_energy_eV_per_atom": 4.69, "band_gap_eV": 3.69, "gap_is_direct": false, "least_direct_gap_eV": 3.76, "density_g_per_cm3": 1.93, "volume_Å3_per_atom": 9.16, "magnetic_order": "none", "covalent_groups_of_non_metals_per_formula_unit": {"C3H4O6P": 1, "H2O": 1}, "dimensions_of_bonding": 1, "is_polar": false, "nearest_neighbours_Å": {"H–O": 0.97, "H–C": 1.08, "C–O": 1.24, "C–C": 1.33, "P–O": 1.5, "Li–O": 1.89}, "neighbours": {"Li": "4 O at 1.89 to 2.01 Å [LiO₄ tetrahedron, angles 93 to 125°]", "H1 and H2": "1 C at 1.08 Å", "H3": "1 O at 0.97 Å, facing 1 O at 2.12 Å (O–H···O 163°)", "H4, H5 and H6": "1 O at 1.00 to 1.01 Å, facing 1 O at 1.58 to 1.68 Å (O–H···O 168 to 176°)", "C1": "2 C at 1.33 and 1.48 Å and 1 O at 1.36 Å", "C2": "2 H at 1.08 Å (118° apart) and 1 C at 1.33 Å", "C3": "2 O at 1.24 and 1.30 Å (124° apart) and 1 C at 1.48 Å", "P": "4 O (2 at 1.50, 1 at 1.57 and 1 at 1.63 Å)", "O1": "1 C at 1.36 Å and 1 P at 1.63 Å (C–O–P 124°)", "O2": "1 P at 1.50 Å and 2 Li at 1.92 and 1.93 Å", "O3": "1 P at 1.50 Å and 1 Li at 1.89 Å", "O4": "1 C at 1.24 Å", "O5": "2 H at 0.97 and 1.00 Å (105° apart) and 1 Li at 2.01 Å", "O6": "1 H at 1.01 Å and 1 C at 1.30 Å", "O7": "1 H at 1.00 Å and 1 P at 1.57 Å"}, "shortest_distances_of_other_pairs_Å": {"Li–Li": 2.64}, "lowest_mixture_of_other_formulas": [{"formula": "LiH2PO4", "space_group": "Pna2_1", "share_of_atoms": 0.444, "formation_energy_eV_per_atom": -1.984, "structure_is_from": "the Materials Project"}, {"formula": "H2O", "space_group": "R-3", "share_of_atoms": 0.333, "formation_energy_eV_per_atom": -1.067, "structure_is_from": "the Materials Project"}, {"formula": "C", "share_of_atoms": 0.139}, {"formula": "CO2", "space_group": "Pa-3", "share_of_atoms": 0.083, "formation_energy_eV_per_atom": -1.384, "structure_is_from": "the Materials Project"}], "energy_above_that_mixture_meV_per_atom": 126}, "measured": ["Measured at 85 K: a = 5.228 Å, b = 5.551 Å, c = 12.009 Å, α = 94.59°, β = 90.36° and γ = 94.91° (Zych et al., Acta Crystallographica C, 2000; COD 2011123). The relaxed volume is 4.7% smaller. In the measured cell, the relaxed fractional coordinates put every atom but H within 0.17 Å of its measured place, and every H within 0.26 Å. A measured place of H is often rough, above all where it was found with X-rays, which hardly see H and put it too near the atom that it is bonded to.", "Measured: volume 9.61 Å³/atom (85 K, diffraction)."], "structure": {"cell": {"a": 5.178, "b": 5.524, "c": 11.617, "alpha": 95.1, "beta": 90.42, "gamma": 94.99}, "sites": [["Li", "2i", 0.0142, 0.1772, 0.4304], ["H", "2i", 0.0054, 0.9025, 0.8929], ["H", "2i", 0.2663, 0.0656, 0.2077], ["H", "2i", 0.2588, 0.7154, 0.74], ["H", "2i", 0.4028, 0.071, 0.6802], ["H", "2i", 0.4428, 0.6988, 0.6339], ["H", "2i", 0.493, 0.2937, 0.0078], ["C", "2i", -0.0026, 0.2464, 0.8332], ["C", "2i", 0.0946, 0.9847, 0.1606], ["C", "2i", 0.228, 0.358, 0.9009], ["P", "2i", 0.2662, 0.6612, 0.3514], ["O", "2i", 0.103, 0.588, 0.2308], ["O", "2i", 0.1412, 0.8593, 0.4205], ["O", "2i", 0.2778, 0.4206, 0.4], ["O", "2i", 0.292, 0.5796, 0.9042], ["O", "2i", 0.298, 0.7871, 0.6679], ["O", "2i", 0.3496, 0.2056, 0.9563], ["O", "2i", 0.4544, 0.2511, 0.6873]], "relaxed_in": "r²SCAN+rVV10", "before_relaxation": {"source": "a measured one from the Crystallography Open Database", "space_group": "P-1", "cell": {"a": 5.228, "b": 5.551, "c": 12.009, "alpha": 94.59, "beta": 90.36, "gamma": 94.91}, "sites": [["Li", "2i", 0.003, 0.1785, 0.4323], ["H", "2i", 0.003, 0.919, 0.8893], ["H", "2i", 0.223, 0.048, 0.2035], ["H", "2i", 0.272, 0.727, 0.7206], ["H", "2i", 0.435, 0.095, 0.6753], ["H", "2i", 0.442, 0.714, 0.6368], ["H", "2i", 0.459, 0.28, 0.0028], ["C", "2i", 0.0144, 0.2456, 0.83], ["C", "2i", 0.0798, 0.9834, 0.163], ["C", "2i", 0.2354, 0.3582, 0.9001], ["P", "2i", 0.2433, 0.6621, 0.3497], ["O", "2i", 0.075, 0.5899, 0.2364], ["O", "2i", 0.1266, 0.8596, 0.418], ["O", "2i", 0.259, 0.4246, 0.3981], ["O", "2i", 0.3006, 0.5766, 0.9025], ["O", "2i", 0.3109, 0.7862, 0.6621], ["O", "2i", 0.3463, 0.2053, 0.9579], ["O", "2i", 0.4842, 0.2507, 0.6926]]}}, "notes_on_the_results": {"notes": ["DFT reaches this structure both by itself and after a learned potential has taken the relaxation's first steps. No distortion of lower symmetry was looked for, except any that an order of spins or orbitals brings, so the crystal may be unstable against one.", "Through its 4 O, Li shares an edge with 1 Li, and corners with 3 P. Through its 4 O, P shares corners with 3 Li. That count leaves out C.", "The strongest bonds, judged by their lengths, form chains, and the shortest contact between those is H–O at 1.58 Å. Between atoms other than H it is O–O at 2.59 Å.", "The relaxed crystal is itself among the listed phases, and the Materials Project or the COD lists a sample in its space group.", "No moments survive from a start with parallel spins.", "The band gap is indirect, from the zone-boundary point k = (0.5, −0.5, 0.5) to the zone-boundary point k = (0.5, 0, 0). The least direct gap lies at a point near k = (0.43, 0.15, −0.28). Here k is in the reciprocal axes of the conventional cell."]}, "run_times": {"relaxation_and_ground_state": ["The learned potential PET-MAD, first guess at the structure, which DFT may not use (36 atoms): 27 s on 4 vCPUs (AMD EPYC).", "r²SCAN+rVV10 single point, 2 runs (36 atoms, 32 k-points, spin-polarised): 10 to 11 s each on 16 vCPUs (AMD EPYC).", "r²SCAN+rVV10 relaxation, 5 runs (36 atoms): from 11 s (32 k-points, 2 steps) to 26 s (32 k-points, 16 steps) on 16 vCPUs (AMD EPYC), summing to 87 s.", "r²SCAN+rVV10 single point with band energies, 3 runs (36 atoms, 32 k-points): from 7 s (bands at 15 k-points) to 17 s (bands at 135 k-points) on 16 vCPUs (AMD EPYC), summing to 37 s.", "Together these used 40 vCPU-minutes."]}}